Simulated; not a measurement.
{"fragment": "CH3CC", "formula": "C3H3", "face": "tetragonal MoSi₂(112)", "about": "Part of a network of reactions for the thermal atomic layer deposition of MoSi2 on itself. The slab was cut from the crystal at rev-vdW-DF2's lattice (a = 3.215, c = 7.867 Å), and is 8.3 Å thick, with its lowest 57% of atoms held and Si outermost. In rev-vdW-DF2 it had the lowest surface energy of 19 endings of 9 low-index faces that aren't polar, each in its smallest cell, at chemical potentials midway between those of the film's equilibria with its two neighbouring solids. In rev-vdW-DF2's tests of this slab with Cl, CO and an adatom, a finer k-mesh than the energies' moved an energy of adsorption by up to 0.02 eV (1.8%), a wider cell (where the site was the same) by 0.03 eV (2.3%), and more held layers by 0.09 eV (7.4%), where the percentages are of those energies' mean size. Its outer atoms shift off their symmetric places, in patterns that lie within 0.02 eV a cell of one another. The film is taken to be this form of the crystal, though it may grow in another, or be amorphous.", "method": "Plane-wave PAW DFT. rev-vdW-DF2 made the structures and vibrations, from starts that learned potentials proposed, and r²SCAN+rVV10, optB88-vdW and RPBE are single points on those structures. optB88-vdW is close kin to rev-vdW-DF2, so their agreement shows little, and RPBE has no dispersion, so it binds large fragments too weakly. A star marks what is adsorbed. Each fragment is alone in its cell on a clean face, where a film that grows is crowded and rough. Energies are electronic, with no zero-point energy unless they say so. The slab is Mo24Si60, with its lowest 48 atoms held, in a cell of 1.24 nm² by 25 Å, with a dipole correction. Its k-mesh is 2×2 shifted for structures and 3×3 for energies, which are extrapolated from a Gaussian smearing of 0.2 eV. Each energy had a search for lower electronic states. rev-vdW-DF2's also tested for a magnet, and the other methods have spin only where it found one. Free molecules and solids were relaxed in rev-vdW-DF2 too, in cells and meshes of their own, and each method has one cutoff for them and the slab. Atoms count as bonded within 1.22 times the sum of their covalent radii plus 0.1 Å, and hollows of different stacking aren't told apart. Wavenumbers are with the slab held still, so by the reduced mass the stretch of a bond to one of its atoms is too low, by up to about half where that atom is much the lighter.", "search": "The learned potential PET-MAD relaxed 112 starts, which were made by docking it at random sites. It then tried 64 changes to the lowest. Another learned potential relaxed 144 more starts. DFT relaxed 2 of the proposed structures.", "known_errors": ["Against 9 binding energies of H, O and small molecules on Ru, Rh and Ir, derived from measurements, the mean absolute error was 0.33 eV (29% of the mean size) in rev-vdW-DF2, 0.49 (43%) in r²SCAN+rVV10, 0.33 (29%) in optB88-vdW and 0.29 (25%) in RPBE. In rev-vdW-DF2, all of them were too strong. RPBE's error is mostly that of NH₃ and two alkanes, which it binds too weakly or not at all. In rev-vdW-DF2, 7 differences between them of over 0.2 eV (0.61 on average) were 25% off, and 100% had the right sign. So rev-vdW-DF2 missed our pass mark (0.2 eV and 25%, with differences under 50% off and 85% right in sign). Trends between faces are barely tested. No measured case had a halogen, a precursor or a large ligand, or was on Mo or a compound.", "A random 75 early fragments were searched again, about three times as hard and from another seed. In rev-vdW-DF2 that found a state over 0.1 eV lower (3% of a mean formation energy) in 6 of them, by at most 0.8 eV. The larger ones among them had had about 50 to 65 starts on PET-MAD, where later ones have 112."], "formation_energy_eV": {"reaction": "3 CH4(g) → CH3CC* + 4.5 H2(g)", "rev-vdW-DF2": 2.91, "r²SCAN+rVV10": 3.25, "optB88-vdW": 2.9, "RPBE": 3.9, "range": "1.00 eV, 31% of their mean size (0.35 eV without RPBE)", "signs": "agree"}, "in_rev-vdW-DF2": {"bonded": "C to 1 Mo and 2 Si; C to 1 Mo and 1 Si", "bonds_to_the_slab_Å": {"C1–Si(s)": [1.87, 1.94], "C1–Mo(s)": [2.24], "C2–Si(s)": [1.9], "C2–Mo(s)": [2.34]}, "own_bonds_Å": {"C1–C2": 1.45, "C2–C3": 1.51, "C3–H4": 1.1, "C3–H5": 1.1, "C3–H6": 1.1}, "bader_charge_e": -2.22, "bader_charges_e": {"C1": -1.49, "C2": -0.78, "C3": 0.04, "H4": 0.0, "H5": -0.01, "H6": 0.02}, "work_function_eV": {"clean": 4.58, "with_it": 4.43}, "d_band_centre_of_the_bonded_atoms_when_clean_eV": -0.28, "largest_move_of_a_slab_atom_Å": 0.87, "wavenumbers_cm-1": "150 211 237 343 393 474 545 664 918 992 1062 1195 1348 1408 1427 2903 2963 2979", "poses_and_their_eV_above_it_on_the_structures_mesh": [["C to 1 Mo and 2 Si; C to 1 Mo and 1 Si", 0.0], ["C to 2 Si; C to 1 Si", 0.78]], "structure_Å": "C1 0.00 0.00 0.66; C2 -0.44 -1.32 1.05; C3 0.29 -2.10 2.12; H4 0.26 -3.19 1.94; H5 1.34 -1.79 2.21; H6 -0.20 -1.92 3.10; Mo(s) 0.15 -1.22 -1.22; Si(s) -0.87 1.30 -0.37; Si(s) 1.85 0.28 0.17; Si(s) -1.82 -2.18 0.07"}, "doubts": ["Some of these results are doubtful; see the notes after them."], "notes_on_the_results": {"doubts": ["It moves distant atoms of the slab by up to 0.58 Å, so its energy may include a change of the face itself."]}, "run_times": ["a search for a fragment's poses with the learned potential PET-MAD (90 atoms): 591 s on 16 vCPUs (AMD EPYC).", "relaxations with a learned potential, and not DFT (90 atoms): 26 s on one shared H100.", "rev-vdW-DF2 relaxation of a slab, 3 runs (84 to 90 atoms): 23 to 148 s each on 16 vCPUs (AMD EPYC).", "rev-vdW-DF2 single point on a slab, with a search for lower electronic states, 3 runs (84 to 90 atoms): 16 to 284 s each on 16 vCPUs (AMD EPYC).", "r²SCAN+rVV10 single point on a slab, with a search for lower electronic states, 2 runs (84 to 90 atoms): 92 to 122 s each on 16 vCPUs (AMD EPYC).", "optB88-vdW single point on a slab, with a search for lower electronic states, 2 runs (84 to 90 atoms): 29 to 62 s each on 16 vCPUs (AMD EPYC).", "RPBE single point on a slab, with a search for lower electronic states, 2 runs (84 to 90 atoms): 34 to 41 s each on 16 vCPUs (AMD EPYC).", "rev-vdW-DF2 force constants of an adsorbate by finite differences in the DFT code (90 atoms): 387 s on 16 vCPUs (AMD EPYC)."]}